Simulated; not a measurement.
{"formula": "Ba4SbSe2", "space_group": "I4_1/amd", "property": "relaxed structure and formation energy", "method": {"name": "r²SCAN+rVV10", "program": "dft", "known_error": "On compounds with a large volume per atom in our tests, it missed measured formation enthalpies by 0.06 eV per atom and volumes by 1.7% on average. Its competing phases and elements may have used any of our builds. Put on one zero, their energies agreed within 0.13 meV per atom in nine of ten, but about one magnetic run in fifty ended in another state."}, "notes": ["A learned potential took the relaxation's first steps, and DFT finished it. No distortion of lower symmetry was looked for, except any that an order of spins or orbitals brings, so the crystal may be unstable against one.", "The values with spin–orbit coupling rest on a further run, with no atom moved and the spins started along c. All the others leave it out.", "The hull is built from a list of measured and predicted phases of these elements, in the same method. Most of those were relaxed by a learned potential and then loosely by DFT, which in a few left the potential's cell as it was.", "The states at the Fermi level are averaged over about 0.1 eV.", "The formation energy is relative to bcc Ba, rhombohedral Sb and trigonal Se.", "Our list of phases has no other structure of this formula, so none was compared."], "caution": "Some of these results are doubtful; see the notes after them.", "values": {"formation_energy_eV_per_atom": -1.749, "energy_above_hull_meV_per_atom": 101, "cohesive_energy_eV_per_atom": 4.19, "band_gap_eV": 0.0, "states_at_fermi_level_per_eV_per_atom": 0.37, "unenhanced_sommerfeld_coefficient_mJ_per_K2_per_mol_of_atoms": 0.87, "density_g_per_cm3": 4.8, "volume_Å3_per_atom": 40.94, "magnetic_order": "ferromagnetic", "kind_of_order_is_decided_in_this_method": true, "net_moment_μB_per_formula_unit": 0.94, "formation_energy_with_spin_orbit_eV_per_atom": -1.75, "band_gap_with_spin_orbit_eV": 0.0, "states_at_fermi_level_with_spin_orbit_per_eV_per_atom": 0.37, "dimensions_of_bonding": 3, "is_polar": false, "nearest_neighbours_Å": {"Ba–Se": 3.21, "Ba–Sb": 3.43}, "neighbours": {"Ba": "3 Se (1 at 3.21 and 2 at 3.31 Å) and 2 Sb at 3.43 and 3.81 Å [BaSe₃, with angles of 88 and 106°]", "Sb": "8 Ba (4 at 3.43 and 4 at 3.81 Å)", "Se": "6 Ba (2 at 3.21 and 4 at 3.31 Å) [SeBa₆ octahedron, angles 71 to 109°]"}, "shortest_distances_of_other_pairs_Å": {"Ba–Ba": 3.85}, "lowest_mixture_of_other_formulas": [{"formula": "BaSe", "space_group": "Fm-3m", "share_of_atoms": 0.571, "formation_energy_eV_per_atom": -2.395, "structure_is_from": "the Materials Project"}, {"formula": "Ba5Sb3", "space_group": "P6_3/mcm", "share_of_atoms": 0.381, "formation_energy_eV_per_atom": -1.262, "structure_is_from": "the Materials Project"}, {"formula": "Ba", "share_of_atoms": 0.048}], "energy_above_that_mixture_meV_per_atom": 101}, "structure": {"origin_choice": 2, "cell": {"a": 10.559, "c": 10.281}, "sites": [["Ba", "16h", 0, 0.0679, 0.1954], ["Sb", "4a", 0, 0.75, 0.125], ["Se", "8d", 0, 0, 0.5]], "relaxed_in": "r²SCAN+rVV10", "before_relaxation": {"source": "a calculated one from the Alexandria database", "space_group": "I4_1/amd", "origin_choice": 2, "cell": {"a": 10.666, "c": 10.428}, "sites": [["Ba", "16h", 0, 0.067, 0.1975], ["Sb", "4a", 0, 0.75, 0.125], ["Se", "8d", 0, 0, 0.5]]}}, "notes_on_the_results": {"notes": ["Through its 3 Se, Ba shares edges with 3 Ba, and corners with 9 Ba (Ba–Se–Ba 91 to 180°). That count leaves out Sb.", "DFT often gives a metal weak moments that the real one lacks, so this one's may not be real."]}, "run_times": {"relaxation_and_ground_state": ["The learned potential PET-MAD, first guess at the structure, which DFT may not use (14 atoms): 17 s on 4 vCPUs (AMD EPYC).", "r²SCAN+rVV10 single point, 2 runs (14 atoms): 14 s (4×4×4 k-mesh, light settings) and 18 s (3×3×3 k-mesh, spin-polarised) on 4 vCPUs (Intel Xeon).", "r²SCAN+rVV10 single point, 7 runs (14 atoms, 4×4×4 k-mesh, spin-polarised, light settings): 11 to 33 s each on 16 vCPUs, summing to 2.1 min.", "r²SCAN+rVV10 relaxation, 4 runs (14 atoms): from 9 s (192 k-points, 3 steps) to 30 s (192 k-points, spin-polarised, 3 steps) on 16 vCPUs (AMD EPYC), summing to 66 s.", "r²SCAN+rVV10 single point with band energies, 2 runs (14 atoms, 192 k-points, spin-polarised): 18 s (bands at 3 k-points) and 2.1 min (bands at 59 k-points) on 16 vCPUs.", "r²SCAN+rVV10 single point with density of states (14 atoms, 32 k-points, 256-point k-mesh for the density of states, spin-polarised): 33 s on 16 vCPUs (Intel Xeon).", "r²SCAN+rVV10+SOC single point with density of states (14 atoms, 32 k-points, 256-point k-mesh for the density of states): 31 s on 16 vCPUs (AMD EPYC).", "Together these used 1.8 vCPU-hours."]}}